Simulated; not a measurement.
{"formula": "IrSb3", "space_group": "Im-3", "property": "relaxed structure and ground state", "method": {"name": "BEEF-vdW", "program": "VASP 6.6.1", "in_general": "The crystal is relaxed with density functional theory in VASP, a plane-wave PAW code, using BEEF-vdW, a nonlocal van der Waals functional that was trained on molecules, solids and surfaces, with spin. DFT starts from a learned potential's guess (PET-MAD or PET-OMat) where that lies near the starting structure, and from the starting structure too where the guess goes far. A few collinear magnetic orders are tried wherever a moment survives, and the relaxation keeps the starting symmetry unless such an order lowers it. All this is at 0 K, for perfectly ordered crystals, without zero-point energy, spin–orbit coupling or a Hubbard U. VASP gives the energies, forces and stresses, and our own optimiser moves the atoms and the cell, with the stress corrected for the finite cutoff."}, "values": {"volume_Å3_per_atom": 26.43, "density_g_per_cm3": 8.76, "formation_energy_eV_per_atom": -0.275, "band_gap_eV": 0.0, "magnetic_order": "none"}, "structure": {"cell": {"a": 9.457}, "sites": [["Ir", "8c", 0.25, 0.25, 0.25], ["Sb", "24g", 0, 0.1536, 0.3401]], "relaxed_in": "BEEF-vdW", "starting_structure": "a measured one from the Crystallography Open Database", "before_relaxation": {"space_group": "Im-3", "cell": {"a": 9.249}, "sites": [["Ir", "8c", 0.25, 0.25, 0.25], ["Sb", "24g", 0, 0.157, 0.343]]}}, "measured": ["Measured at an unlisted temperature: a = 9.249 Å (Kjekshus and Pedersen, Acta Crystallographica 14, 1065, 1961; COD 2310426). The relaxed volume is 6.9% larger. In the measured cell, the relaxed fractional coordinates put every atom within 0.05 Å of its measured place."], "notes_on_the_results": {"notes": ["Relaxed IrSb₃: space group Im-3, 16 atoms in the primitive cell, 26.43 Å³ per atom, 8.76 g/cm³", "Neighbours: Ir has 6 Sb at 2.67 Å [octahedron, angles 85 to 95°]. Sb has 2 Ir at 2.67 Å and 2 Sb at 2.91 and 3.02 Å.", "Formation energy: −0.275 eV per atom, from fcc Ir (space group Fm-3m) and rhombohedral Sb (space group R-3m).", "Magnetism: no moments survive from a start with parallel spins.", "Band gap (BEEF-vdW): none, or under 0.05 eV, as the valence and conduction bands touch or nearly do. The density of states at the Fermi level, averaged over about 0.1 eV, is under 0.02 per eV per atom."]}, "run_times": {"this_calculation": ["VASP, BEEF-vdW single point, 2 runs (16 atoms): 99 s (3×3×3 k-mesh, spin-polarised, light settings) and 2.9 min (5×5×5 k-mesh) on 32 vCPUs (AMD EPYC).", "The learned potential PET-OMat, finite-difference Hessian to precondition DFT's relaxation (16 atoms): 11 s on 4 vCPUs (AMD EPYC).", "VASP, BEEF-vdW relaxation (16 atoms, 4×4×4 k-mesh, 3 steps): 5.1 min on 32 vCPUs (AMD EPYC).", "VASP, BEEF-vdW single point with band energies (16 atoms, 5×5×5 k-mesh, bands at 75 k-points): 13 min on 32 vCPUs (AMD EPYC).", "Together these used 12 vCPU-hours."]}}